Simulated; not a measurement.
{"formula": "PbPtI6", "space_group": "C2/m", "property": "Bader charges", "method": {"name": "r²SCAN+rVV10, with Bader's analysis of the density", "program": "our DFT code", "known_error": "In our tests on over 100 crystals, our DFT code's and VASP's mean charges of an element differed by 0.01 e in the median, and by about 0.3 e at most, in perchlorates, where our DFT code's match a calculation with all the electrons."}, "notes": ["A Bader charge is not an oxidation state: in a salt it's usually smaller, and in an alloy it also counts how the atoms share the space.", "Our own script averages the atoms' charges, and gives any maximum of the density on a bond between two like atoms of a non-metal or metalloid to those atoms.", "The values leave out spin–orbit coupling.", "The remaining notes are on the crystal's structure and ground state.", "Without spin–orbit coupling, the gap in r²SCAN+rVV10 of a compound of Pb, Bi or Po can be far wider than the real one, as it is in PbTe and Bi₂Te₃.", "With spin–orbit coupling a gap in r²SCAN+rVV10 is usually too narrow, so it needn't be nearer the real one than the gap without."], "caution": "The crystal's structure or ground state is in some doubt; see the notes after the results.", "values": {"mean_charges_e": {"Pb": 1.01, "Pt": 0.12, "I": -0.19}, "mean_basin_volumes_Å3": {"Pb": 28.5, "Pt": 18.6, "I": 45.5}}, "structure": {"cell": {"a": 11.847, "b": 8.304, "c": 7.767, "beta": 117.01}, "sites": [["Pb", "2a", 0, 0, 0], ["Pt", "2c", 0, 0, 0.5], ["I", "4i", 0.2105, 0, 0.4482], ["I", "8j", 0.1033, 0.2318, 0.7702]], "relaxed_in": "r²SCAN+rVV10", "starting_structure": "a calculated one from the Alexandria database"}, "ground_state": {"method": "r²SCAN+rVV10", "program": "our DFT code", "energy_above_hull_meV_per_atom": 69, "magnetic_order": "none"}, "notes_on_the_results": {"notes": ["The basins leave out 6% of the cell, where the density is under 0.001 electrons per bohr³.", "The remaining notes are on the crystal's structure and ground state.", "The crystal's relaxation moved far from the starting structure."]}, "run_times": {"this_property": ["Our DFT code, r²SCAN+rVV10 single point with Bader charges (8 atoms, 5×5×5 k-mesh): 50 s on 4 vCPUs (Intel Xeon)."]}}